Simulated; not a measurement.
{"material": "Sn(100) on TiO₂(110) (rutile structure)", "family": "metal films on oxides and halides", "design": {"metal": "Sn(100)", "substrate": "TiO2(110)"}, "interface": "Sn(100) on TiO₂(110) (rutile structure)", "metal_structure": "β-tin", "model": "A clean film on a clean face, at 0 K. It is strained to a common cell with at least six of its atoms to a layer, and never to a smaller one or a multiple of that, even where the two lattices match, so it usually meets the face at many different sites. The work of adhesion is the work to part them, or twice the metal's surface energy if that is less. The contact angle follows from it by the Young–Dupré equation.", "method": "r²SCAN+rVV10 with PAW, in the DFT code. The film was then moved to slabs of six and of seven layers, relaxed beforehand in the face's smallest cell. The work to part is the mean on those two, and the DFT structure and the distances are on seven layers. The ceramic's surface energy is the mean for slabs of six and of seven layers, which give 0.87 and 0.96 J/m², by r²SCAN+rVV10, with its own PAW datasets and a smooth cutoff centred on 540 eV. Those two had every atom free, 0.05 eV of smearing and a dipole correction. Each material's crystal, the ceramic's surface energy, the metal's and an insulator's band edges were calculated once beforehand, and aren't among this design's timed runs. The crystals and edges are from the DFT code, and a surface energy whose method isn't given above is from the DFT code.", "check_against_measurements": {"summary": "The work of adhesion was compared with published wetting, mostly read at second hand (Harding 1970, Ogino 1973, Li 1992, Gladkikh 2015, and others). Nearly all is of liquid drops, whose works were divided by 0.78, the median ratio of the liquids' measured tensions to the calculated surface energies. On 46 pairs, changes were 0.73 J/m² off, against 0.84 for predicting none, but changes of substrate alone were no better than predicting none, and Fe, Co and Ni on silica came out about 1 J/m² too low. So the least change is supported only for a change of metal. A single contact angle, fitted to all pairs, does better, at 0.60. Pairs that reacted in the laboratory were left out, though some are allowed here, such as Ti on MgO. The angle was not scored, and the height and the barrier are unchecked. Three pairs that were found later, on Y₂O₃ and BaTiO₃, were missed by 0.4 to 0.6 J/m², and leave those figures nearly as they are. Only 16 of the listed crystals were compared, so the rest are unchecked, as are films of Sb, Bi and compounds.", "properties": {"work of adhesion": {"bar": "missed, with an error in a change of 0.73 J/m² where at most 0.45 was allowed, and 73% of signs right where 80% were needed", "least_change_taken_as_resolved": "0.8 J/m²"}}, "failed": {"a work of adhesion's change between two substrates": "an error in a change of 0.68 J/m², against a bar of 0.45 and 0.60 for predicting no change"}}, "warnings": ["There is no Hubbard U, and no spin unless the metal is a magnet, so electrons that pass to the oxide's cations are poorly described."], "caution": "Some of these results are doubtful; see the notes after them.", "work_of_adhesion_J_per_m2": 0.56, "work_to_part_J_per_m2": 0.56, "work_to_part_before_sides_relax_J_per_m2": null, "work_to_part_by_PET_MAD_J_per_m2": null, "given_back_as_sides_relax_J_per_m2": null, "contact_angle_degrees": 93, "metal_surface_energy_J_per_m2": 0.59, "ceramic_surface_energy_mean_of_both_faces_J_per_m2": 0.91, "first_layer_above_highest_ceramic_atom_angstrom": 2.18, "first_layer_to_nearest_ceramic_atom": {"Sn–O": {"least_angstrom": 2.15, "mean_angstrom": 2.87, "film_atoms": 10, "film_atoms_near_the_least": 5, "near_means_within_angstrom": 0.35}, "Sn–Ti": {"least_angstrom": 3.64, "mean_angstrom": 3.79, "film_atoms": 10, "film_atoms_near_the_least": 8, "near_means_within_angstrom": 0.35}}, "in_the_top_angstrom_of_a_cell_of_the_bare_face": "1 O", "area_angstrom2": 95.7, "film_principal_strains": [0.0694, -0.0335], "angle_as_laid_between_film_shortest_in_plane_bond_and_face_shortest_repeat_degrees": 24.8, "k_mesh": [4, 2, 1], "electron_barrier_with_HSE06_edges_eV": null, "ceramic_HSE06_gap_on_its_mesh_eV": 3.39, "barrier_range_over_the_middle_atoms_eV": null, "barrier_definition": "The bulk's HSE06 conduction edge, lined up on the electrostatic potential at the slab's middle atoms, less the slab's r²SCAN+rVV10 Fermi level. The range is the span of those atoms' line-ups. That span is between single sites of a thin, relaxed slab, and isn't the mean's error. In 173 test designs the innermost atoms alone moved the mean by at most about 0.25 eV.", "bulk_HSE06_and_r2SCAN_edges_seconds_on_16_CPUs": 7, "structure_relaxed_by_PET_MAD": {"cell_angstrom": [[-6.482, 2.952, 0.0], [-6.482, -11.807, 0.0], [0.0, 0.0, 31.083]], "elements": ["O", "O", "O", "O", "O", "Ti", "Ti", "Ti", "Ti", "Ti", "Ti", "Ti", "Ti", "Ti", "Ti", "O", "O", "O", "O", "O", "O", "O", "O", "O", "O", "O", "O", "O", "O", "O", "O", "O", "O", "O", "O", "Ti", "Ti", "Ti", "Ti", "Ti", "Ti", "Ti", "Ti", "Ti", "Ti", "O", "O", "O", "O", "O", "O", "O", "O", "O", "O", "O", "O", "O", "O", "O", "O", "O", "O", "O", "O", "Ti", "Ti", "Ti", "Ti", "Ti", "Ti", "Ti", "Ti", "Ti", "Ti", "O", "O", "O", "O", "O", "O", "O", "O", "O", "O", "O", "O", "O", "O", "O", "Sn", "Sn", "Sn", "Sn", "Sn", "Sn", "Sn", "Sn", "Sn", "Sn", "Sn", "Sn", "Sn", "Sn", "Sn", "Sn", "Sn", "Sn", "Sn", "Sn", "Sn", "Sn", "Sn", "Sn", "Sn", "Sn", "Sn", "Sn", "Sn", "Sn", "Sn", "Sn", "Sn", "Sn", "Sn", "Sn", "Sn", "Sn", "Sn", "Sn"], "positions_angstrom": [[-9.721, -8.846, 5.5], [-9.721, -5.894, 5.5], [-3.239, -5.894, 5.5], [-3.239, 0.01, 5.5], [-3.239, -2.942, 5.5], [-6.48, -8.854, 6.844], [-6.48, -5.902, 6.844], [-6.48, -2.95, 6.844], [-12.962, -8.854, 6.844], [-6.48, 0.002, 6.844], [-9.721, -7.364, 6.58], [-9.721, -4.412, 6.58], [-3.239, -4.412, 6.58], [-9.721, -10.316, 6.58], [-3.239, -1.46, 6.58], [-11.76, -7.372, 6.556], [-5.279, -7.372, 6.556], [-5.279, -4.42, 6.556], [-5.279, 1.484, 6.556], [-5.279, -1.468, 6.556], [-7.681, -7.371, 6.554], [-7.681, -4.42, 6.554], [-7.681, -1.468, 6.554], [-7.681, -10.323, 6.554], [-1.199, -1.468, 6.554], [-9.721, -8.854, 8.021], [-9.721, -5.902, 8.021], [-9.721, -2.95, 8.021], [-3.239, 0.001, 8.021], [-3.239, -2.95, 8.021], [-6.482, -8.854, 8.69], [-6.482, -5.902, 8.69], [-6.482, -2.95, 8.69], [-6.482, -11.806, 8.69], [-6.482, 0.002, 8.69], [-9.723, -8.856, 9.963], [-9.723, -5.904, 9.963], [-3.241, -5.904, 9.963], [-3.241, -0.0, 9.963], [-3.241, -2.952, 9.963], [-6.482, -7.38, 9.963], [-6.482, -4.428, 9.963], [-6.482, -1.476, 9.963], [-6.482, -10.331, 9.963], [-6.482, 1.476, 9.963], [-8.454, -7.38, 9.963], [-8.454, -4.428, 9.963], [-8.454, -1.476, 9.963], [-8.454, -10.331, 9.963], [-1.972, -1.476, 9.963], [-10.991, -7.38, 9.963], [-4.509, -7.38, 9.963], [-4.509, -4.428, 9.963], [-4.509, 1.476, 9.963], [-4.509, -1.476, 9.963], [-6.484, -8.852, 11.288], [-6.484, -5.906, 11.285], [-6.48, -2.956, 11.287], [-6.482, -11.805, 11.278], [-6.481, 0.002, 11.279], [-9.722, -8.849, 12.044], [-9.723, -5.91, 12.038], [-9.74, -2.952, 12.029], [-3.252, 0.004, 12.034], [-3.243, -2.948, 12.034], [-6.493, -8.851, 13.122], [-6.488, -5.9, 13.114], [-6.484, -2.952, 13.13], [-6.49, -11.806, 13.103], [-6.482, -0.0, 13.116], [-9.737, -7.361, 13.333], [-9.73, -4.408, 13.294], [-3.242, -4.404, 13.31], [-9.73, -10.305, 13.311], [-3.242, -1.446, 13.302], [-11.75, -7.379, 13.427], [-5.265, -7.374, 13.428], [-5.255, -4.437, 13.433], [-5.255, 1.48, 13.403], [-5.246, -1.47, 13.401], [-7.727, -7.378, 13.447], [-7.717, -4.435, 13.428], [-7.714, -1.472, 13.399], [-7.725, -10.329, 13.411], [-1.232, -1.47, 13.409], [-9.782, -8.863, 14.606], [-9.788, -5.892, 14.577], [-3.197, -5.902, 14.568], [-3.212, 0.002, 14.593], [-3.228, -2.949, 14.576], [-14.08, -4.291, 16.888], [-17.009, -6.094, 16.636], [-13.093, -10.749, 16.754], [-16.255, -11.707, 16.699], [-12.156, -2.074, 17.089], [-10.147, -5.82, 16.686], [-13.022, -7.042, 16.815], [-15.56, -8.758, 16.65], [-19.271, -10.901, 16.653], [-22.219, -11.803, 16.655], [-8.71, -4.03, 19.79], [-11.298, -5.776, 19.76], [-13.888, -7.57, 19.665], [-16.542, -9.303, 19.734], [-19.186, -11.091, 19.597], [-13.662, -3.765, 19.738], [-16.302, -5.575, 19.732], [-12.426, -10.257, 19.604], [-15.024, -11.991, 19.773], [-17.54, -13.756, 19.826], [-14.501, -4.25, 22.649], [-17.094, -6.021, 22.649], [-13.205, -10.744, 22.649], [-15.798, -12.515, 22.649], [-11.908, -2.479, 22.649], [-10.612, -5.283, 22.649], [-13.205, -7.054, 22.649], [-15.798, -8.825, 22.649], [-18.39, -10.596, 22.649], [-20.983, -12.367, 22.649], [-8.668, -3.954, 25.583], [-11.26, -5.726, 25.583], [-13.853, -7.497, 25.583], [-16.446, -9.268, 25.583], [-19.038, -11.039, 25.583], [-13.853, -3.807, 25.583], [-16.446, -5.578, 25.583], [-12.557, -10.301, 25.583], [-15.15, -12.072, 25.583], [-17.742, -13.843, 25.583]]}, "structure_relaxed_by_DFT": {"cell_angstrom": [[-6.482, 2.952, 0.0], [-6.482, -11.807, 0.0], [0.0, 0.0, 44.12]], "elements": ["O", "O", "O", "O", "O", "Ti", "Ti", "Ti", "Ti", "Ti", "Ti", "Ti", "Ti", "Ti", "Ti", "O", "O", "O", "O", "O", "O", "O", "O", "O", "O", "O", "O", "O", "O", "O", "O", "O", "O", "O", "O", "Ti", "Ti", "Ti", "Ti", "Ti", "Ti", "Ti", "Ti", "Ti", "Ti", "O", "O", "O", "O", "O", "O", "O", "O", "O", "O", "O", "O", "O", "O", "O", "O", "O", "O", "O", "O", "Ti", "Ti", "Ti", "Ti", "Ti", "Ti", "Ti", "Ti", "Ti", "Ti", "O", "O", "O", "O", "O", "O", "O", "O", "O", "O", "O", "O", "O", "O", "O", "O", "O", "O", "O", "O", "Ti", "Ti", "Ti", "Ti", "Ti", "Ti", "Ti", "Ti", "Ti", "Ti", "O", "O", "O", "O", "O", "O", "O", "O", "O", "O", "O", "O", "O", "O", "O", "O", "O", "O", "O", "O", "Ti", "Ti", "Ti", "Ti", "Ti", "Ti", "Ti", "Ti", "Ti", "Ti", "O", "O", "O", "O", "O", "O", "O", "O", "O", "O", "O", "O", "O", "O", "O", "O", "O", "O", "O", "O", "Ti", "Ti", "Ti", "Ti", "Ti", "Ti", "Ti", "Ti", "Ti", "Ti", "O", "O", "O", "O", "O", "O", "O", "O", "O", "O", "O", "O", "O", "O", "O", "O", "O", "O", "O", "O", "Ti", "Ti", "Ti", "Ti", "Ti", "Ti", "Ti", "Ti", "Ti", "Ti", "O", "O", "O", "O", "O", "O", "O", "O", "O", "O", "O", "O", "O", "O", "O", "Sn", "Sn", "Sn", "Sn", "Sn", "Sn", "Sn", "Sn", "Sn", "Sn", "Sn", "Sn", "Sn", "Sn", "Sn", "Sn", "Sn", "Sn", "Sn", "Sn", "Sn", "Sn", "Sn", "Sn", "Sn", "Sn", "Sn", "Sn", "Sn", "Sn", "Sn", "Sn", "Sn", "Sn", "Sn", "Sn", "Sn", "Sn", "Sn", "Sn"], "positions_angstrom": [[-9.81, -8.798, 5.506], [-9.81, -5.846, 5.506], [-9.81, -2.894, 5.506], [-3.328, 0.058, 5.506], [-9.81, 0.058, 5.506], [-6.57, -8.798, 7.004], [-6.569, -5.847, 7.004], [-6.569, -2.895, 7.004], [-0.088, 0.057, 7.004], [-6.57, 0.057, 7.004], [-9.81, -7.32, 6.568], [-9.81, -4.368, 6.568], [-9.81, -1.416, 6.568], [-3.329, 1.536, 6.568], [-9.81, 1.536, 6.568], [-11.831, -7.323, 6.665], [-11.83, -4.371, 6.665], [-11.831, -1.419, 6.665], [-5.349, 1.533, 6.665], [-11.831, 1.533, 6.665], [-7.79, -7.323, 6.665], [-7.79, -4.371, 6.665], [-7.79, -1.419, 6.665], [-1.308, 1.533, 6.665], [-7.79, 1.533, 6.665], [-9.81, -8.801, 8.055], [-9.81, -5.849, 8.055], [-9.81, -2.897, 8.055], [-3.328, 0.054, 8.055], [-9.81, 0.054, 8.055], [-6.576, -8.8, 21.832], [-6.576, -5.849, 21.835], [-6.578, -2.901, 21.834], [-0.094, 0.056, 21.829], [-6.576, 0.049, 21.83], [-9.816, -8.801, 23.101], [-9.814, -5.854, 23.108], [-9.819, -2.899, 23.076], [-3.338, 0.053, 23.081], [-9.817, 0.053, 23.094], [-6.573, -7.324, 23.006], [-6.577, -4.372, 23.013], [-6.577, -1.427, 23.012], [-0.095, 1.531, 23.0], [-6.577, 1.525, 22.996], [-8.532, -7.327, 23.128], [-8.534, -4.375, 23.134], [-8.533, -1.426, 23.13], [-2.051, 1.53, 23.132], [-8.532, 1.531, 23.127], [-11.102, -7.327, 23.134], [-11.102, -4.378, 23.131], [-11.102, -1.422, 23.127], [-4.62, 1.532, 23.13], [-11.102, 1.528, 23.128], [-6.58, -8.799, 24.398], [-6.58, -5.853, 24.403], [-6.573, -2.903, 24.403], [-0.096, 0.054, 24.387], [-6.576, 0.054, 24.39], [-9.807, -8.796, 25.129], [-9.81, -5.863, 25.123], [-9.831, -2.899, 25.109], [-3.346, 0.053, 25.115], [-9.816, 0.052, 25.112], [-6.583, -8.802, 26.188], [-6.581, -5.852, 26.195], [-6.576, -2.902, 26.202], [-0.099, 0.049, 26.171], [-6.574, 0.051, 26.183], [-9.828, -7.345, 26.466], [-9.823, -4.388, 26.382], [-9.815, -1.43, 26.393], [-3.335, 1.521, 26.39], [-9.82, 1.528, 26.414], [-11.838, -7.329, 26.51], [-11.832, -4.373, 26.516], [-11.824, -1.431, 26.525], [-5.344, 1.528, 26.498], [-11.82, 1.53, 26.506], [-7.818, -7.33, 26.552], [-7.809, -4.381, 26.519], [-7.805, -1.422, 26.494], [-1.334, 1.531, 26.503], [-7.806, 1.53, 26.498], [-9.88, -8.825, 27.684], [-9.872, -5.838, 27.66], [-9.775, -2.901, 27.634], [-3.297, 0.045, 27.661], [-9.796, 0.051, 27.653], [-3.333, -8.804, 18.598], [-3.333, -5.851, 18.596], [-3.333, -2.899, 18.596], [3.148, 0.054, 18.599], [-3.333, 0.053, 18.597], [-6.575, -8.801, 19.784], [-6.573, -5.85, 19.789], [-6.575, -2.898, 19.789], [-0.093, 0.054, 19.783], [-6.573, 0.053, 19.785], [-3.333, -7.339, 19.819], [-3.334, -4.38, 19.818], [-3.333, -1.43, 19.825], [3.148, 1.523, 19.84], [-3.334, 1.527, 19.816], [-5.312, -7.326, 19.862], [-5.312, -4.375, 19.862], [-5.312, -1.423, 19.862], [1.169, 1.529, 19.862], [-5.312, 1.529, 19.862], [-7.836, -7.326, 19.862], [-7.836, -4.375, 19.861], [-7.837, -1.424, 19.86], [-1.355, 1.529, 19.86], [-7.836, 1.529, 19.861], [-3.334, -8.801, 21.155], [-3.334, -5.85, 21.152], [-3.332, -2.898, 21.152], [3.148, 0.054, 21.156], [-3.335, 0.055, 21.153], [-0.09, -8.801, 15.326], [-0.091, -5.85, 15.326], [-0.09, -2.898, 15.325], [6.391, 0.054, 15.325], [-0.091, 0.054, 15.325], [-3.331, -8.802, 16.512], [-3.331, -5.85, 16.51], [-3.332, -2.898, 16.507], [3.15, 0.055, 16.512], [-3.332, 0.054, 16.509], [-0.09, -7.326, 16.601], [-0.091, -4.375, 16.599], [-0.09, -1.423, 16.597], [6.392, 1.531, 16.599], [-0.091, 1.53, 16.597], [-2.057, -7.326, 16.602], [-2.057, -4.374, 16.601], [-2.057, -1.422, 16.601], [4.425, 1.53, 16.602], [-2.057, 1.53, 16.602], [-4.606, -7.326, 16.601], [-4.606, -4.374, 16.6], [-4.606, -1.422, 16.6], [1.876, 1.53, 16.6], [-4.606, 1.53, 16.601], [-0.091, -8.802, 17.874], [-0.09, -5.85, 17.874], [-0.091, -2.898, 17.873], [6.391, 0.054, 17.873], [-0.091, 0.054, 17.872], [3.152, -8.802, 12.06], [3.152, -5.85, 12.06], [3.152, -2.898, 12.06], [9.634, 0.054, 12.061], [3.152, 0.054, 12.061], [-0.089, -8.801, 13.408], [-0.089, -5.849, 13.408], [-0.09, -2.897, 13.407], [6.392, 0.055, 13.406], [-0.089, 0.055, 13.406], [3.152, -7.329, 13.247], [3.152, -4.376, 13.246], [3.152, -1.424, 13.249], [9.634, 1.527, 13.249], [3.152, 1.528, 13.249], [1.172, -7.326, 13.336], [1.172, -4.374, 13.336], [1.172, -1.422, 13.336], [7.654, 1.53, 13.336], [1.172, 1.53, 13.336], [-1.35, -7.326, 13.335], [-1.351, -4.374, 13.335], [-1.351, -1.422, 13.335], [5.131, 1.53, 13.336], [-1.351, 1.53, 13.335], [3.152, -8.801, 14.616], [3.152, -5.849, 14.615], [3.152, -2.897, 14.616], [9.634, 0.055, 14.617], [3.152, 0.054, 14.617], [6.394, -8.8, 8.798], [6.394, -5.848, 8.798], [6.394, -2.897, 8.797], [12.875, 0.055, 8.798], [6.394, 0.055, 8.798], [3.152, -8.802, 9.881], [3.152, -5.85, 9.881], [3.152, -2.898, 9.881], [9.634, 0.054, 9.882], [3.152, 0.054, 9.882], [6.393, -7.326, 10.186], [6.393, -4.374, 10.185], [6.393, -1.422, 10.185], [12.875, 1.53, 10.186], [6.393, 1.53, 10.186], [4.438, -7.325, 10.052], [4.438, -4.374, 10.052], [4.438, -1.422, 10.052], [10.92, 1.53, 10.052], [4.438, 1.53, 10.052], [1.867, -7.325, 10.051], [1.867, -4.374, 10.051], [1.867, -1.422, 10.051], [8.349, 1.53, 10.051], [1.867, 1.53, 10.051], [6.394, -8.801, 11.361], [6.394, -5.849, 11.361], [6.394, -2.897, 11.361], [12.876, 0.054, 11.361], [6.394, 0.054, 11.361], [-14.347, -4.468, 30.085], [-17.136, -6.22, 29.758], [-13.185, -10.97, 29.887], [-16.312, -11.663, 29.818], [-12.327, -2.233, 30.134], [-10.197, -5.678, 29.824], [-12.963, -7.102, 29.857], [-15.541, -8.746, 29.737], [-19.347, -11.094, 29.798], [-22.348, -11.72, 29.746], [-8.786, -4.02, 32.799], [-11.304, -5.831, 32.758], [-13.871, -7.585, 32.702], [-16.524, -9.307, 32.73], [-19.187, -11.089, 32.72], [-13.57, -3.677, 32.811], [-16.229, -5.52, 32.71], [-12.369, -10.221, 32.683], [-14.962, -11.929, 32.764], [-17.507, -13.674, 32.843], [-14.487, -4.247, 35.688], [-17.08, -6.018, 35.688], [-13.191, -10.741, 35.688], [-15.784, -12.512, 35.688], [-11.894, -2.476, 35.688], [-10.598, -5.28, 35.688], [-13.191, -7.051, 35.688], [-15.784, -8.822, 35.688], [-18.376, -10.593, 35.688], [-20.969, -12.364, 35.688], [-8.654, -3.952, 38.621], [-11.246, -5.723, 38.621], [-13.839, -7.494, 38.621], [-16.432, -9.265, 38.621], [-19.024, -11.036, 38.621], [-13.839, -3.804, 38.621], [-16.432, -5.575, 38.621], [-12.543, -10.298, 38.621], [-15.136, -12.069, 38.621], [-17.728, -13.84, 38.621]]}, "notes_on_the_results": {"warnings": ["The first layer's atoms have moved sideways against one another by 0.7 Å in rms, so that layer has turned or rearranged under the rest of the film, and the results are for that structure.", "The energies of rutile's (110) slabs swing between odd and even numbers of layers. The work to part is 0.51 J/m² on six layers and 0.61 on seven, and thicker slabs weren't tried under this film."], "why_null": "work_to_part_before_sides_relax_J_per_m2, work_to_part_by_PET_MAD_J_per_m2 and given_back_as_sides_relax_J_per_m2 weren't calculated for the slabs that give the work to part. Values of electron_barrier_with_HSE06_edges_eV and barrier_range_over_the_middle_atoms_eV that aren't known to be sound are left out."}, "run_times": ["search of a film's placings with PET-MAD (130 atoms): 85 s on 16 vCPUs (AMD EPYC).", "r²SCAN+rVV10 relaxation of a slab, 5 runs (40 to 130 atoms): 40 to 593 s each on 16 vCPUs (AMD EPYC, Intel Xeon).", "r²SCAN+rVV10 relaxation of a joined cell, 2 runs (220 to 250 atoms): 313 to 482 s each on 32 vCPUs (AMD EPYC).", "r²SCAN+rVV10 relaxation of a bare slab, 4 runs (180 to 210 atoms): 102 to 354 s each on 32 vCPUs (AMD EPYC).", "r²SCAN+rVV10 relaxation of a bare film in the DFT code, 4 runs (40 atoms): 31 to 412 s each on 16 vCPUs (AMD EPYC, Intel Xeon)."]}